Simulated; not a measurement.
{"formula": "C4H4N6O7", "space_group": "P-1", "property": "band gap", "method": {"name": "HSE06, without phonons or spin–orbit coupling, but for the values that name the coupling", "program": "dft", "known_error": "In our tests on crystals of molecules or rare-gas atoms, HSE06's gap was 2 to 4.6 eV narrower than our G₀W₀'s and 3.8 narrower than one measured band gap, though 0.3 above one edge of absorption."}, "notes": ["Coordinates of k are in the reciprocal axes of the conventional cell."], "structure": {"cell": {"a": 7.351, "b": 7.442, "c": 8.913, "alpha": 70.71, "beta": 78.85, "gamma": 80.66}, "sites": [["C", "2i", 0.0373, 0.2818, 0.3084], ["C", "2i", 0.1774, 0.42, 0.2156], ["C", "2i", 0.2301, 0.5151, 0.3265], ["C", "2i", 0.3649, 0.663, 0.2479], ["H", "2i", 0.1163, 0.5239, 0.1143], ["H", "2i", 0.1055, 0.5887, 0.3784], ["H", "2i", 0.2971, 0.3394, 0.1648], ["H", "2i", 0.2902, 0.4086, 0.4268], ["O", "2i", 0.0116, 0.761, 0.5474], ["O", "2i", 0.148, 0.8628, 0.0925], ["O", "2i", 0.3095, 0.3413, 0.7738], ["O", "2i", 0.3367, 0.9566, 0.3031], ["O", "2i", 0.4073, 0.6946, 0.4898], ["O", "2i", 0.4144, 0.5536, 0.8438], ["O", "2i", 0.4364, 0.8454, 0.977], ["N", "2i", 0.0293, 0.7927, 0.7943], ["N", "2i", 0.1454, 0.9095, 0.7245], ["N", "2i", 0.2517, 0.0146, 0.6735], ["N", "2i", 0.3118, 0.8046, 0.0896], ["N", "2i", 0.3704, 0.7854, 0.3571], ["N", "2i", 0.4323, 0.4186, 0.7926]], "relaxed_in": "r²SCAN+rVV10", "starting_structure": "a measured one from the Crystallography Open Database"}, "values": {"band_gap_eV": 4.02, "gap_type": "direct", "valence_top_at": "zone-boundary point k = (0.5, 0, 0.5)", "conduction_bottom_at": "zone-boundary point k = (0.5, 0, 0.5)", "least_direct_gap_eV": 4.02, "band_gap_with_spin_orbit_eV": 4.02}, "ground_state": {"method": "r²SCAN+rVV10", "program": "dft", "energy_above_hull_meV_per_atom": 731, "band_gap_eV": 2.75, "magnetic_order": "none"}, "notes_on_the_results": {"notes": ["Spin–orbit coupling doesn't change the gap in r²SCAN on this structure, and so is taken not to change HSE06's."]}, "run_times": {"this_property": ["HSE06 single point with band energies (42 atoms, 3×3×3 k-mesh, bands at 7 k-points): 34 s on 32 vCPUs (Intel Xeon).", "r²SCAN single point, 2 runs (42 atoms): 9 s (3×3×3 k-mesh) and 26 s (100 k-points) on 16 vCPUs (Intel Xeon).", "r²SCAN single point with band energies, 3 runs (42 atoms, 3×3×3 k-mesh): from 12 s (bands at 15 k-points) to 31 s (bands at 93 k-points) on 16 vCPUs (Intel Xeon), summing to 59 s.", "r²SCAN+SOC single point with band energies (42 atoms, 3×3×3 k-mesh, with a search for the band edges over many further k-points): 47 s on 16 vCPUs (Intel Xeon).", "Together these used 56 vCPU-minutes.", "Of these, the runs added for a study of the band edges with spin–orbit coupling (methods run: r²SCAN, r²SCAN+SOC) used 38 vCPU-minutes.", "A calculation may also rest on runs that weren't added for it."]}}